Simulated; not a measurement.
{"formula": "V5W4Rh", "space_group": "P4/mmm", "property": "Bader charges", "method": {"name": "r²SCAN, with Bader's analysis of the density", "program": "our DFT code", "known_error": "In our tests on over 100 crystals, our DFT code's and VASP's mean charges of an element differed by 0.01 e in the median, and by about 0.3 e at most, in perchlorates, where our DFT code's match a calculation with all the electrons."}, "notes": ["Sites are numbered by element in the order of the structure's list, and are given only where an element's atoms differ by 0.05 e or more.", "A Bader charge is not an oxidation state: in a salt it's usually smaller, and in an alloy it also counts how the atoms share the space.", "Our own script averages the atoms' charges, and gives any maximum of the density on a bond between two like atoms of a non-metal or metalloid to those atoms.", "Electrons between the atoms, as in an electride, count as an atom's unless the density has a maximum there.", "The values leave out spin–orbit coupling."], "values": {"mean_charges_e": {"V": 0.82, "W": -0.72, "Rh": -1.18}, "charges_of_unlike_sites_e": {"V1": 0.74, "V2": 0.76, "V3": 0.91}, "mean_basin_volumes_Å3": {"V": 10.0, "W": 18.5, "Rh": 18.5}}, "structure": {"cell": {"a": 3.057, "c": 15.277}, "sites": [["V", "1a", 0, 0, 0], ["V", "2g", 0, 0, 0.2021], ["V", "2g", 0, 0, 0.3993], ["W", "2h", 0.5, 0.5, 0.1004], ["W", "2h", 0.5, 0.5, 0.3026], ["Rh", "1d", 0.5, 0.5, 0.5]], "relaxed_in": "r²SCAN", "starting_structure": "a calculated one from the Alexandria database"}, "ground_state": {"method": "r²SCAN", "program": "our DFT code", "energy_above_hull_meV_per_atom": 58, "magnetic_order": "none"}, "run_times": {"this_property": ["Our DFT code, r²SCAN single point with Bader charges (10 atoms, 676 k-points): 30 s on 4 vCPUs (AMD EPYC)."]}}